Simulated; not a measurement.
{"title": "The residual resistivity of Ta (bcc) with Mg on sites of Ta, 6.0 for each 100 of all its sites", "composition, at.%": {"Ta": 94.0, "Mg": 6.0}, "the perfect crystal": "Ta (bcc), Im-3m (229)", "series": ["The residual resistivity of Ta (bcc) with Mg on sites of Ta", "The residual resistivity of Ta (bcc) with defects, about 6 for each 100 of all the crystal's sites", "The residual resistivity of metals with Mg on sites of the host, about 6 for each 100 of all the crystal's sites"], "method": "The Kubo–Greenwood formula, summed by our own script on the levels and velocities of plane-wave PAW DFT in VASP 6.6.1, in r²SCAN, PBEsol and LDA, all on structures that PBEsol relaxed at 400 eV on 2×2×2 k-points. Each method has one self-consistent run on each cell, on 8 other inequivalent k-points, at 400 eV, with a Gaussian smearing of 0.1 eV and the PBE PAW datasets Mg and Ta. The runs have no spin, and no moments were tried. A periodic cell conducts perfectly by itself, so each one's conductivity, as a mean over directions, was summed with an added scattering rate η of 0.1 to 0.5 eV (a Lorentzian's half width), and fitted to 1/(ρ + aη) + cη. The result is the cells' mean ρ, and the extrapolation is our own. The atoms are at rest, so it leaves out phonons, as well as grain boundaries, surfaces, spin–orbit coupling and localisation beyond the cell.", "structures found by": "Three supercells of different shapes each had 200 Ta sites. In each, 12 random Ta atoms were replaced by Mg. Each cell was shaken and relaxed on the learned potential PET-MAD, and PBEsol then relaxed its atoms and its cell. The disorder is frozen in, and wasn't annealed. We didn't calculate whether the crystal would hold so much, or would hold it in this form, so a real film may instead have other defects, clusters or a second phase.", "our tests": "We compared about 680 of our results with about 3 defects for each 100 sites, in PBEsol, with the dilute limit by another method and program, which they needn't match exactly. In hosts with ample carriers, about 530 defects with no spin gave a median of 0.99 times that limit, with four fifths between 0.78 and 1.22 times, and all between 0.3 and 2.5. Another 70 weak scatterers, whose limit is under 5 µΩ·cm, gave 0.8 to 2.3 times, and 34 that were run with spin 0.2 to 1.9. In semimetals and other hosts with few carriers, 46 gave 0.1 to 3.3 times. That leaves out the cases that we call unresolved and ten whose guests lay in another place, and no larger amount was compared. The functionals share these errors, so their spread is no bound on them.", "lab check": "This method narrowly passed its lab check on crystals. r²SCAN (or PBEsol, for three with moments) was off by a factor of 1.32 on average, where our limit for passing is 1.35, against the measured residual resistivities of 21 crystals with 2 to 26% of vacancies or solutes. It gave 0.6 to 1.3 times the measured value, but 3.5 times for one nitride whose perfect crystal is unstable. It put in the right order all ten pairs that differ only in amount, and whose measured values differ by over 20%. None had interstitials or exchanged atoms, and none was of NiAl, TiN, Ru, Mo, Rh or Ir.", "results": {"r²SCAN": {"the residual resistivity, in µΩ·cm": 31.1, "the same from each cell alone, µΩ·cm": [32.8, 28.6, 32.1], "the same from η of 0.2 to 0.6 eV, µΩ·cm": 31.9, "the same for the perfect crystal, which should give zero, µΩ·cm": 0.0, "states at the Fermi level, per eV and atom": 1.1, "the perfect crystal's states there": 1.2}, "PBEsol": {"the residual resistivity, in µΩ·cm": 29.8, "the same from each cell alone, µΩ·cm": [32.0, 27.8, 29.8], "the same from η of 0.2 to 0.6 eV, µΩ·cm": 30.7, "the same for the perfect crystal, which should give zero, µΩ·cm": 0.0, "states at the Fermi level, per eV and atom": 1.2, "the perfect crystal's states there": 1.3}, "LDA": {"the residual resistivity, in µΩ·cm": 29.5, "the same from each cell alone, µΩ·cm": [31.9, 27.9, 28.7], "the same from η of 0.2 to 0.6 eV, µΩ·cm": 30.3, "the same for the perfect crystal, which should give zero, µΩ·cm": 0.0, "states at the Fermi level, per eV and atom": 1.1, "the perfect crystal's states there": 1.3}}, "the methods' range, as % of their mean": 5, "the resistivity over the number of defects for each 100 of all the sites, µΩ·cm": {"r²SCAN": 5.2, "PBEsol": 5.0, "LDA": 4.9}, "each element's rough share of the states at the Fermi level within the atoms' spheres, in r²SCAN, %": {"Ta": 100, "Mg": 0}, "the relaxed cells, in PBEsol": {"density, g/cm³": 16.2, "the perfect crystal's density, g/cm³": 17.1, "swelling over the perfect crystal with as many sites, % by volume (unsure by 0.5 points or more)": 0.6, "the largest principal strain of any cell against the perfect crystal, at equal volumes, % (unsure by up to 2 points)": 0.3, "rms move of the atoms from their sites, Å": 0.05, "shortest and typical distance from an atom of the first element to the nearest of the second, Å": {"Mg–Mg": [2.82, 3.59], "Mg–Ta": [2.85, 2.88], "Ta–Ta": [2.72, 2.8]}}, "the first cell": {"vectors, Å": [[-3.275, -6.557, -13.121], [3.277, -13.121, 6.563], [-14.751, -1.64, 4.924]], "atoms, Å": [["Mg", -4.91, -18.08, -4.91], ["Mg", -8.18, -18.04, 1.64], ["Mg", -1.62, -14.75, -1.62], ["Mg", 0.01, -13.13, 0.0], ["Mg", -9.83, -9.84, 0.0], ["Mg", -9.84, -6.55, 0.0], ["Mg", -9.84, -13.13, 6.56], ["Mg", -1.63, -4.92, -1.67], ["Mg", -0.02, -9.84, 3.28], ["Mg", -4.96, -8.2, 4.94], ["Mg", -1.63, -4.9, 1.65], ["Mg", -11.48, -4.92, 4.93], ["Ta", -9.82, -19.68, -3.26], ["Ta", -8.2, -18.05, -4.92], ["Ta", -6.55, -16.4, -6.56], ["Ta", -6.59, -19.72, -3.21], ["Ta", -3.25, -16.36, -6.56], ["Ta", -1.59, -14.73, -8.16], ["Ta", -1.64, -18.02, -4.92], ["Ta", -14.76, -14.77, -4.91], ["Ta", -13.06, -13.14, -6.51], ["Ta", -14.76, -18.05, -1.63], ["Ta", -13.12, -16.41, -3.27], ["Ta", -11.46, -14.78, -4.91], ["Ta", -9.9, -13.08, -6.51], ["Ta", -8.19, -11.48, -8.18], ["Ta", -6.61, -9.8, -9.79], ["Ta", -4.9, -8.2, -11.48], ["Ta", -13.09, -19.69, 0.01], ["Ta", -11.47, -18.02, -1.65], ["Ta", -9.82, -16.39, -3.27], ["Ta", -8.2, -14.76, -4.93], ["Ta", -6.53, -13.08, -6.52], ["Ta", -4.92, -11.49, -8.21], ["Ta", -3.23, -9.79, -9.8], ["Ta", -8.19, -18.04, -1.64], ["Ta", -6.58, -16.37, -3.23], ["Ta", -4.92, -14.76, -4.92], ["Ta", -3.27, -13.13, -6.56], ["Ta", -1.64, -11.49, -8.2], ["Ta", -4.91, -18.04, -1.64], ["Ta", -3.27, -16.41, -3.26], ["Ta", -1.63, -14.76, -4.92], ["Ta", 0.02, -16.44, -3.32], ["Ta", -16.41, -9.8, -6.5], ["Ta", -14.75, -8.19, -8.21], ["Ta", -14.76, -11.49, -4.93], ["Ta", -13.06, -9.78, -6.52], ["Ta", -11.47, -8.2, -8.19], ["Ta", -14.74, -14.75, -1.61], ["Ta", -13.13, -13.13, -3.3], ["Ta", -11.48, -11.48, -4.9], ["Ta", -9.84, -9.85, -6.57], ["Ta", -8.19, -8.19, -8.19], ["Ta", -6.49, -6.6, -9.79], ["Ta", -13.1, -16.4, 0.01], ["Ta", -11.48, -14.75, -1.65], ["Ta", -9.83, -13.12, -3.3], ["Ta", -8.19, -11.49, -4.91], ["Ta", -6.56, -9.85, -6.56], ["Ta", -4.9, -8.22, -8.18], ["Ta", -3.29, -6.54, -9.83], ["Ta", -11.47, -18.05, 1.63], ["Ta", -9.87, -16.38, -0.04], ["Ta", -8.21, -14.75, -1.62], ["Ta", -6.54, -13.14, -3.29], ["Ta", -4.91, -11.45, -4.91], ["Ta", -3.27, -9.84, -6.57], ["Ta", -16.38, -9.83, -3.28], ["Ta", -6.51, -16.36, -0.05], ["Ta", -4.89, -14.74, -1.64], ["Ta", -3.31, -13.08, -3.3], ["Ta", -1.65, -11.48, -4.92], ["Ta", -3.32, -16.44, 0.03], ["Ta", 0.03, -13.07, -3.33], ["Ta", 0.04, -16.45, 0.07], ["Ta", -14.75, -8.2, -4.92], ["Ta", -13.16, -6.59, -6.59], ["Ta", -14.75, -11.48, -1.62], ["Ta", -13.12, -9.85, -3.3], ["Ta", -11.45, -8.19, -4.88], ["Ta", -9.79, -6.59, -6.63], ["Ta", -13.1, -13.11, 0.0], ["Ta", -11.51, -11.53, -1.67], ["Ta", -9.83, -9.83, -3.27], ["Ta", -8.2, -8.2, -4.9], ["Ta", -6.56, -6.54, -6.57], ["Ta", -4.9, -4.91, -8.19], ["Ta", -13.08, -16.46, 3.22], ["Ta", -11.48, -14.75, 1.64], ["Ta", -9.82, -13.13, -0.01], ["Ta", -8.15, -11.53, -1.68], ["Ta", -6.55, -9.85, -3.28], ["Ta", -4.92, -8.21, -4.93], ["Ta", -3.27, -6.55, -6.55], ["Ta", -9.89, -16.35, 3.31], ["Ta", -8.19, -14.74, 1.64], ["Ta", -6.55, -13.13, 0.0], ["Ta", -4.92, -11.47, -1.63], ["Ta", -3.28, -9.83, -3.29], ["Ta", -1.65, -8.2, -4.92], ["Ta", -6.51, -16.36, 3.31], ["Ta", -4.91, -14.75, 1.65], ["Ta", -3.33, -13.09, 0.04], ["Ta", -1.68, -11.43, -1.67], ["Ta", -14.74, -11.48, 1.63], ["Ta", -1.69, -14.78, 1.68], ["Ta", 1.66, -14.8, 1.67], ["Ta", -16.38, -6.55, -3.28], ["Ta", -14.74, -8.2, -1.62], ["Ta", -13.16, -6.58, -3.25], ["Ta", -13.09, -9.84, -0.01], ["Ta", -11.54, -8.19, -1.73], ["Ta", -9.79, -6.62, -3.24], ["Ta", -8.21, -4.93, -4.89], ["Ta", -13.1, -13.11, 3.26], ["Ta", -11.49, -11.51, 1.68], ["Ta", -8.1, -8.2, -1.7], ["Ta", -6.54, -6.54, -3.29], ["Ta", -4.91, -4.92, -4.92], ["Ta", -11.51, -14.8, 4.88], ["Ta", -9.84, -13.14, 3.28], ["Ta", -8.18, -11.53, 1.68], ["Ta", -6.56, -9.84, 0.01], ["Ta", -4.93, -8.21, -1.66], ["Ta", -3.32, -6.6, -3.32], ["Ta", -1.64, -4.92, -4.91], ["Ta", -9.83, -16.39, 6.55], ["Ta", -8.15, -14.81, 4.9], ["Ta", -6.55, -13.13, 3.29], ["Ta", -4.91, -11.47, 1.65], ["Ta", -3.26, -9.82, 0.01], ["Ta", -1.65, -8.2, -1.63], ["Ta", -4.93, -14.78, 4.93], ["Ta", -3.28, -13.1, 3.29], ["Ta", -1.72, -11.5, 1.62], ["Ta", 0.01, -9.82, 0.0], ["Ta", -1.64, -14.74, 4.91], ["Ta", 0.0, -13.12, 3.28], ["Ta", -13.04, -13.11, 6.56], ["Ta", -14.75, -4.92, -1.62], ["Ta", -14.69, -8.24, 1.58], ["Ta", -13.09, -6.56, -0.01], ["Ta", -11.51, -4.86, -1.68], ["Ta", -13.12, -9.85, 3.29], ["Ta", -11.56, -8.19, 1.72], ["Ta", -8.16, -4.88, -1.67], ["Ta", -6.56, -3.28, -3.29], ["Ta", -11.49, -11.47, 4.87], ["Ta", -9.83, -9.83, 3.29], ["Ta", -8.1, -8.2, 1.72], ["Ta", -6.53, -6.54, 0.01], ["Ta", -4.92, -4.92, -1.63], ["Ta", -3.32, -3.26, -3.35], ["Ta", -11.53, -14.79, 8.23], ["Ta", -8.16, -11.45, 4.89], ["Ta", -6.59, -9.89, 3.24], ["Ta", -4.94, -8.21, 1.65], ["Ta", -3.34, -6.62, 0.0], ["Ta", -8.15, -14.81, 8.24], ["Ta", -6.55, -13.09, 6.57], ["Ta", -4.92, -11.48, 4.93], ["Ta", -3.24, -9.85, 3.28], ["Ta", -1.69, -8.17, 1.59], ["Ta", 0.06, -6.61, 0.01], ["Ta", -3.33, -13.16, 6.53], ["Ta", -1.68, -11.52, 4.96], ["Ta", 0.05, -13.18, 6.55], ["Ta", 1.65, -11.5, 4.94], ["Ta", -14.68, -4.88, 1.61], ["Ta", -13.15, -6.58, 3.25], ["Ta", -11.51, -4.87, 1.68], ["Ta", -9.84, -3.3, 0.0], ["Ta", -13.06, -9.83, 6.54], ["Ta", -11.49, -8.2, 4.9], ["Ta", -9.77, -6.6, 3.25], ["Ta", -8.18, -4.87, 1.66], ["Ta", -6.52, -3.28, 0.0], ["Ta", -11.48, -11.44, 8.25], ["Ta", -9.83, -9.84, 6.57], ["Ta", -8.21, -8.21, 4.91], ["Ta", -6.59, -6.49, 3.26], ["Ta", -4.91, -4.92, 1.63], ["Ta", -3.35, -3.19, 0.0], ["Ta", -1.63, -1.65, -1.65], ["Ta", -9.84, -13.12, 9.85], ["Ta", -8.17, -11.47, 8.25], ["Ta", -6.61, -9.89, 6.61], ["Ta", -3.28, -6.56, 3.29], ["Ta", 0.05, -3.19, 0.0], ["Ta", -1.67, -8.16, 4.97], ["Ta", 0.0, -6.61, 3.33], ["Ta", -13.13, -3.21, 3.24], ["Ta", -13.16, -6.61, 6.61], ["Ta", -9.78, -3.25, 3.26], ["Ta", -8.19, -1.64, 1.63], ["Ta", -8.2, -4.92, 4.92], ["Ta", -6.54, -3.27, 3.29], ["Ta", -4.92, -1.63, 1.65], ["Ta", 0.0, -0.02, 0.01]]}, "run_times": ["relaxations with the learned potential PET-MAD, and not DFT, 4 runs (200 atoms): 56 to 104 s each on 4 vCPUs (AMD EPYC).", "PBEsol relaxation, in VASP, 5 runs (200 atoms): 259 to 2,873 s each on 32 vCPUs (AMD EPYC, Intel Xeon).", "r²SCAN single point with optical matrix elements, in VASP, 6 runs (200 atoms): 3,623 to 4,770 s each on 32 vCPUs (AMD EPYC, Intel Xeon).", "PBEsol single point with optical matrix elements, in VASP, 6 runs (200 atoms): 925 to 3,065 s each on 32 vCPUs (AMD EPYC, Intel Xeon).", "LDA single point with optical matrix elements, in VASP, 6 runs (200 atoms): 1,363 to 2,597 s each on 32 vCPUs (AMD EPYC, Intel Xeon)."]}